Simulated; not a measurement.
{"material": "amorphous SiO₂/largely crystalline HfO₂ with an oxide layer of 75% Nb and 25% Dy", "family": "dipole layers between amorphous silica and largely crystalline hafnia", "design": {"dopant": "Dy", "codopant": "Nb", "share": 75}, "added_cations_1e14_per_cm2": {"Dy": 1.81, "Nb": 5.44}, "method": "Learned potentials made this structure. NEP89 quenched the two films, and PET-MAD relaxed them, and then, with every mass set to 25 u, melted the middle of the stack at 5000 K, held it at 3200 K for 4.5 ps, cooled it to 1400 K in 9 ps and then to 100 K, and relaxed it. r²SCAN in our DFT code at 500 eV (PAW, Γ point, dipole correction) then relaxed it for up to 12 steps, towards 0.12 eV/Å. Atoms tagged 0 stayed where the potentials put them, and those tagged 2 moved as one body. The undoped stacks' and crystalline oxides' values were calculated beforehand in our DFT code, with the same PAW files. A threshold shift is the vacuum step of a blank, which is the same stack with a layer of HfO₂, less this stack's. The learned potential is poor for open 4f shells, so it melted Y in place of Dy, and only the DFT relaxation tells the two apart. There Dy is trivalent, with its 4f electrons held in the core, so their levels are left out of the gap.", "check_against_measurements": "This method missed its check: for six elements, differences between mean shifts were 0.32 V off, where 0.25 was allowed and predicting no change gives 0.44. That supports a large change's direction, and not its size. The other quantities are unchecked. Measured with Dy alone, in other stacks: about −0.25 V from a 1 nm cap, of which an unknown share reached the interface (Van Elshocht et al., Journal of Vacuum Science and Technology B 27, 209, 2009). No measured shift was compared for Nb.", "limits": "There is no silicon channel, gate metal or fixed charge, and the layer was put at the interface by hand. The potentials have no explicit long-range electrostatics. PET-MAD's energies favour large dipoles more than r²SCAN's do, so it probably exaggerates differences between layers. The slab's free faces can set its gap. The melt's height is fixed by an assumed volume for each oxide, which the added thickness mostly repeats.", "note": "This is one small glass. Its step scatters from glass to glass by 0.6 to 1.2 V, depending on the layer, so only the mean of many is a prediction. A state's shares are as our DFT code divides it among the atoms, and another division would give other shares.", "caution": "Some of these results are doubtful; see the notes after them.", "zero_of_the_shifts": "The blank only adds HfO₂ to HfO₂, which should shift nothing, yet its vacuum step lies 0.26 ± 0.05 V from that of the stack with no layer, for an unknown cause. So the zero of these shifts is unsure by about that much, and those from the blank were mostly more negative than the measured ones. This layer's mean shift is negative from the blank and positive from the stack with no layer, so the calculation doesn't show which way it moves a threshold.", "threshold_shift_of_all_cells_V": {"mean": -0.151, "standard_error": 0.07, "cells": 128, "mean_from_the_stack_with_no_layer": 0.113}, "r2SCAN": {"vacuum_step_hafnia_less_silica_eV": -0.972, "slab_gap_eV": 3.349, "highest_filled_state_shares": {"O": 0.93, "Si": 0.0, "Hf": 0.05, "Nb": 0.02, "Dy": 0.0}, "lowest_empty_state_shares": {"O": 0.33, "Si": 0.01, "Hf": 0.02, "Nb": 0.64, "Dy": 0.0}, "threshold_shift_V": -0.718, "largest_force_left_eV_per_angstrom": 0.664, "dopants": {"Dy": {"effective_coordination_number": 5.19, "oxygen_bond_angstrom": 2.259, "share_of_its_oxygens_on_Si": 0.36, "share_of_its_oxygens_on_Hf": 0.45}, "Nb": {"effective_coordination_number": 5.02, "oxygen_bond_angstrom": 1.946, "share_of_its_oxygens_on_Si": 0.12, "share_of_its_oxygens_on_Hf": 0.58}}, "Si_O_Si_bridges": 45, "oxygens_on_one_Si": 6, "O_O_bonds": 0}, "structure_from_the_learned_potentials": {"cell_angstrom": [10.5, 10.5, 30.0], "elements": "O O O O O O O O O Si O O Si Si O Si Si Si O O O O O O O Si O O O O O Si O O O O O O O O O O Si Si Si O Si O O O Si O O O Si Si O O Si Si Si O Si O Si Si O O Si O Si Si O Hf O O O O O O O Hf Hf O O O Hf Hf O Hf O O O Hf Hf O Hf O O O Hf O O O O O O Hf O O O O Hf O O Hf O Hf Hf O O O O Hf O Hf O O O O O Hf O Hf Hf O Hf Hf O Hf O Hf O O O O Nb Nb O Dy O O O Nb O O O O O Nb Nb O O O O O O Dy O Nb", "tags": "10010001001010111010110111011000110111100011001000000010111011111011000022212112122111212112221111111212121121222111112212211211122222122122212211111111111111111111111111", "positions_angstrom": [[2.208, 1.448, 10.887], [7.977, 2.748, 7.092], [0.426, 9.484, 7.674], [3.624, 10.428, 12.64], [2.584, 2.646, 5.964], [4.185, 0.449, 6.426], [9.515, 9.741, 5.488], [1.58, 5.551, 10.078], [2.039, 4.202, 7.991], [7.746, 1.691, 8.288], [1.021, 9.949, 12.093], [6.371, 1.012, 7.831], [2.95, 0.938, 9.547], [0.568, 9.525, 6.048], [7.319, 7.287, 15.209], [5.274, 4.966, 9.887], [1.564, 5.343, 11.676], [9.56, 9.828, 8.462], [5.456, 9.576, 10.909], [1.297, 8.131, 5.55], [8.59, 6.189, 10.339], [4.527, 1.345, 9.575], [8.597, 4.931, 5.85], [9.445, 8.108, 12.163], [7.205, 2.105, 9.796], [2.474, 3.224, 13.593], [0.085, 3.268, 6.462], [8.954, 4.449, 15.131], [5.402, 5.951, 11.193], [8.351, 9.051, 7.707], [9.152, 0.88, 8.292], [5.559, 10.349, 7.084], [4.078, 3.134, 13.318], [0.108, 5.836, 12.127], [2.138, 6.81, 7.726], [2.991, 9.836, 9.666], [9.768, 9.565, 10.048], [5.791, 1.564, 11.982], [1.765, 3.88, 12.276], [9.245, 4.48, 8.434], [2.243, 1.184, 8.117], [7.773, 6.522, 7.802], [9.193, 6.514, 11.814], [5.001, 9.582, 12.468], [9.147, 3.828, 6.926], [1.614, 5.299, 5.668], [5.496, 2.392, 13.371], [8.038, 7.598, 5.465], [1.598, 0.23, 5.715], [6.657, 4.666, 9.061], [1.607, 3.85, 6.472], [4.051, 5.562, 8.984], [10.165, 6.702, 6.83], [6.602, 9.758, 5.944], [5.69, 2.092, 10.437], [1.216, 6.734, 6.391], [1.902, 1.672, 13.507], [4.484, 7.998, 12.774], [4.422, 9.106, 9.711], [2.69, 1.112, 6.547], [4.148, 6.897, 11.62], [2.835, 6.197, 12.208], [9.96, 9.645, 11.666], [6.168, 9.425, 13.593], [2.159, 0.603, 12.306], [8.066, 5.465, 8.982], [4.986, 3.542, 10.553], [3.872, 7.685, 10.239], [8.619, 6.443, 6.429], [5.19, 9.317, 8.315], [2.451, 5.576, 8.739], [8.099, 9.102, 6.095], [5.481, 3.911, 22.718], [4.011, 7.412, 24.105], [2.716, 2.164, 24.48], [1.319, 5.567, 20.906], [5.158, 9.161, 24.531], [4.584, 9.655, 15.814], [5.425, 10.397, 18.143], [8.01, 3.913, 22.528], [7.602, 3.785, 18.311], [6.598, 5.661, 23.009], [1.347, 2.164, 23.005], [6.728, 2.098, 20.935], [8.775, 6.38, 17.315], [9.303, 9.112, 20.935], [1.348, 9.163, 23.003], [0.366, 3.975, 19.914], [10.409, 2.161, 24.532], [5.756, 0.503, 20.032], [6.777, 4.739, 16.247], [2.716, 9.166, 24.478], [2.714, 5.667, 24.479], [4.011, 0.411, 24.108], [9.141, 0.589, 20.651], [4.199, 4.951, 17.145], [3.526, 3.734, 20.46], [4.987, 2.252, 17.09], [10.298, 3.851, 17.893], [0.134, 0.53, 19.285], [3.605, 8.923, 17.531], [2.761, 7.413, 22.521], [3.938, 5.897, 20.49], [5.156, 5.66, 24.53], [4.042, 8.306, 19.509], [7.965, 5.664, 24.484], [6.652, 5.65, 20.975], [2.554, 5.675, 16.221], [0.231, 3.914, 22.719], [6.137, 9.217, 20.934], [0.232, 7.414, 22.718], [10.409, 9.163, 24.531], [9.262, 7.413, 24.111], [8.986, 8.655, 18.207], [1.49, 2.367, 20.899], [5.204, 7.823, 14.9], [7.06, 7.36, 19.107], [2.28, 7.202, 20.051], [4.01, 3.91, 24.109], [8.011, 0.413, 22.526], [3.393, 7.185, 15.369], [7.967, 2.165, 24.485], [8.012, 7.412, 22.526], [2.099, 0.474, 20.136], [9.323, 2.698, 20.452], [6.598, 2.163, 23.01], [5.515, 7.635, 17.039], [0.64, 6.358, 16.151], [4.021, 1.61, 20.318], [2.761, 0.413, 22.522], [5.483, 0.413, 22.718], [9.264, 0.411, 24.109], [0.232, 0.413, 22.714], [1.346, 5.664, 23.005], [5.486, 7.278, 20.43], [5.158, 2.162, 24.535], [6.599, 9.162, 23.008], [9.013, 7.449, 20.002], [5.485, 7.412, 22.717], [9.261, 3.912, 24.112], [7.967, 9.165, 24.483], [7.614, 3.928, 20.365], [2.758, 3.913, 22.524], [10.408, 5.663, 24.533], [2.835, 10.483, 18.459], [2.251, 4.121, 14.917], [8.85, 4.554, 16.964], [5.595, 3.9, 17.593], [7.786, 0.461, 19.248], [8.351, 9.123, 14.148], [7.299, 9.588, 16.334], [9.016, 10.498, 12.615], [1.739, 9.099, 20.849], [7.148, 5.14, 14.295], [8.103, 6.038, 12.896], [9.753, 8.963, 15.849], [1.636, 9.102, 16.786], [0.348, 7.36, 19.11], [7.584, 1.503, 16.501], [5.911, 0.675, 16.366], [0.33, 7.9, 17.134], [2.269, 3.961, 19.053], [2.514, 7.038, 17.956], [5.487, 5.898, 14.158], [9.206, 5.315, 20.15], [5.384, 3.86, 19.479], [6.689, 3.494, 13.535], [9.11, 0.233, 17.487], [5.563, 1.371, 14.6], [7.389, 7.833, 17.157]]}, "structure_after_r2SCAN": {"cell_angstrom": [10.5, 10.5, 30.0], "elements": "O O O O O O O O O Si O O Si Si O Si Si Si O O O O O O O Si O O O O O Si O O O O O O O O O O Si Si Si O Si O O O Si O O O Si Si O O Si Si Si O Si O Si Si O O Si O Si Si O Hf O O O O O O O Hf Hf O O O Hf Hf O Hf O O O Hf Hf O Hf O O O Hf O O O O O O Hf O O O O Hf O O Hf O Hf Hf O O O O Hf O Hf O O O O O Hf O Hf Hf O Hf Hf O Hf O Hf O O O O Nb Nb O Dy O O O Nb O O O O O Nb Nb O O O O O O Dy O Nb", "tags": "10010001001010111010110111011000110111100011001000000010111011111011000022212112122111212112221111111212121121222111112212211211122222122122212211111111111111111111111111", "positions_angstrom": [[2.273, 1.52, 10.889], [7.977, 2.748, 7.092], [0.426, 9.484, 7.674], [3.648, 10.481, 12.623], [2.584, 2.646, 5.964], [4.185, 0.449, 6.426], [9.515, 9.741, 5.488], [1.567, 5.491, 10.074], [2.039, 4.202, 7.991], [7.746, 1.691, 8.288], [1.051, 10.067, 12.085], [6.371, 1.012, 7.831], [2.959, 0.954, 9.543], [0.568, 9.525, 6.048], [7.035, 7.222, 15.205], [5.263, 4.976, 9.888], [1.502, 5.269, 11.677], [9.56, 9.828, 8.462], [5.423, 9.517, 10.904], [1.297, 8.131, 5.55], [8.577, 6.212, 10.314], [4.538, 1.336, 9.497], [8.597, 4.931, 5.85], [9.862, 7.998, 12.014], [7.208, 2.141, 9.769], [2.557, 3.234, 13.683], [0.085, 3.268, 6.462], [8.96, 4.855, 14.848], [5.297, 5.946, 11.211], [8.351, 9.051, 7.707], [9.152, 0.88, 8.292], [5.559, 10.349, 7.084], [4.152, 3.132, 13.372], [-0.039, 5.532, 12.074], [2.138, 6.81, 7.726], [2.982, 9.856, 9.68], [9.808, 9.574, 10.025], [5.775, 1.552, 11.875], [1.869, 3.883, 12.356], [9.245, 4.48, 8.434], [2.243, 1.184, 8.117], [7.773, 6.522, 7.802], [9.244, 6.511, 11.757], [4.95, 9.537, 12.461], [9.147, 3.828, 6.926], [1.614, 5.299, 5.668], [5.586, 2.43, 13.236], [8.038, 7.598, 5.465], [1.598, 0.23, 5.715], [6.657, 4.666, 9.061], [1.607, 3.85, 6.472], [4.051, 5.562, 8.984], [10.165, 6.702, 6.83], [6.602, 9.758, 5.944], [5.677, 2.102, 10.359], [1.216, 6.734, 6.391], [1.953, 1.696, 13.56], [4.306, 8.012, 12.758], [4.393, 9.088, 9.698], [2.69, 1.112, 6.547], [4.02, 6.9, 11.604], [2.665, 6.274, 12.188], [10.058, 9.608, 11.631], [6.111, 9.311, 13.55], [2.205, 0.683, 12.315], [8.066, 5.465, 8.982], [4.953, 3.539, 10.499], [3.808, 7.672, 10.199], [8.619, 6.443, 6.429], [5.19, 9.317, 8.315], [2.451, 5.576, 8.739], [8.099, 9.102, 6.095], [5.342, 4.075, 22.477], [3.872, 7.575, 23.864], [2.576, 2.328, 24.239], [1.314, 5.578, 20.648], [5.019, 9.325, 24.29], [4.385, 9.696, 15.644], [5.254, 10.542, 18.005], [7.871, 4.077, 22.287], [7.491, 4.099, 18.131], [6.458, 5.825, 22.768], [1.208, 2.328, 22.764], [6.613, 2.258, 20.708], [8.588, 6.46, 17.364], [9.212, 9.288, 20.797], [1.209, 9.327, 22.762], [0.186, 4.112, 19.587], [10.27, 2.325, 24.291], [5.593, 0.679, 19.871], [6.836, 4.488, 15.903], [2.577, 9.33, 24.237], [2.575, 5.831, 24.238], [3.872, 0.575, 23.867], [9.02, 0.747, 20.488], [4.492, 5.128, 16.988], [3.283, 4.007, 20.1], [4.632, 2.302, 16.705], [10.057, 3.684, 17.624], [-0.017, 0.737, 19.102], [3.372, 8.965, 17.339], [2.622, 7.577, 22.28], [3.837, 6.032, 20.235], [5.017, 5.824, 24.29], [3.866, 8.495, 19.359], [7.826, 5.828, 24.244], [6.522, 5.815, 20.718], [2.471, 5.445, 16.565], [0.092, 4.078, 22.478], [5.982, 9.384, 20.729], [0.093, 7.577, 22.477], [10.27, 9.327, 24.29], [9.123, 7.576, 23.87], [8.975, 8.841, 18.042], [1.436, 2.657, 20.535], [4.965, 7.737, 14.923], [6.999, 7.669, 18.974], [2.14, 7.385, 19.949], [3.871, 4.074, 23.868], [7.872, 0.577, 22.285], [3.234, 7.019, 15.544], [7.828, 2.329, 24.245], [7.873, 7.576, 22.286], [1.97, 0.643, 19.841], [9.205, 2.856, 20.251], [6.459, 2.327, 22.77], [5.43, 7.864, 16.997], [0.469, 5.983, 16.458], [3.837, 1.705, 20.043], [2.622, 0.577, 22.281], [5.344, 0.577, 22.478], [9.124, 0.575, 23.868], [0.093, 0.577, 22.474], [1.207, 5.828, 22.764], [5.367, 7.464, 20.171], [5.018, 2.326, 24.294], [6.46, 9.326, 22.767], [8.873, 7.619, 19.906], [5.346, 7.576, 22.477], [9.122, 4.076, 23.871], [7.828, 9.329, 24.243], [7.492, 4.094, 20.146], [2.619, 4.077, 22.283], [10.269, 5.827, 24.292], [2.588, 10.58, 18.141], [2.304, 4.054, 15.043], [8.828, 4.738, 16.694], [5.612, 3.765, 17.352], [7.668, 0.555, 19.105], [8.241, 8.699, 13.848], [7.28, 9.785, 16.17], [8.948, 10.272, 12.545], [1.603, 9.309, 20.64], [7.041, 5.221, 14.1], [8.026, 6.501, 12.829], [9.39, 8.357, 15.664], [1.343, 9.022, 16.555], [0.207, 7.476, 19.065], [7.231, 1.758, 16.724], [5.716, 0.734, 16.233], [0.126, 7.786, 17.048], [2.16, 4.324, 18.488], [2.379, 7.135, 17.931], [5.342, 5.874, 14.011], [9.134, 5.445, 19.99], [5.198, 3.829, 19.214], [6.737, 3.603, 13.185], [8.933, 0.491, 17.385], [5.805, 1.394, 14.424], [7.357, 8.04, 17.002]]}, "notes_on_the_results": {"known_limit": "Where our DFT code holds a lanthanide's 4f shell in the core, it uses pslibrary's PAW files with an added f projector. That projector was set by agreement with VASP, so a repeat in VASP isn't wholly independent. "}, "run_times": ["melt and quench of 2 cells with the learned potential PET-MAD, 64 runs (170 atoms): 2,602 to 6,623 s each on 4 vCPUs (AMD EPYC, Intel Xeon).", "r²SCAN relaxation in our DFT code, 128 runs (170 atoms): 112 to 731 s each on 16 vCPUs (AMD EPYC, Intel Xeon).", "HSE06 single point in our DFT code, 4 runs (170 atoms): 587 to 910 s each on 16 vCPUs (AMD EPYC, Intel Xeon)."]}